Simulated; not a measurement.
{"layers_of": "Si", "formula": "Si", "series": "Only the coverage changes.", "face": "Mo₃Si(110)", "about": "Part of a network of reactions for the thermal atomic layer deposition of Mo3Si on itself. The slab was cut from the crystal at rev-vdW-DF2's lattice (a = 4.891 Å), and is 6.7 Å thick, with its lowest 44% of atoms held and Si outermost. In rev-vdW-DF2 it had the lowest surface energy of 15 endings of 5 low-index faces that aren't polar, each in its smallest cell, at chemical potentials midway between those of the film's equilibria with its two neighbouring solids. In rev-vdW-DF2's tests of this slab with Cl, CO and an adatom, a finer k-mesh than the energies' moved an energy of adsorption by up to 0.008 eV (0.5%), a wider cell (where the site was the same) by 0.005 eV (0.3%), and more held layers by 0.05 eV (3.1%), where the percentages are of those energies' mean size.", "method": "Plane-wave PAW DFT in our DFT code. rev-vdW-DF2 made the structures and vibrations, from starts that learned potentials proposed, and r²SCAN+rVV10, optB88-vdW and RPBE are single points on those structures. optB88-vdW is close kin to rev-vdW-DF2, so their agreement shows little. RPBE has no dispersion, so it binds large fragments too weakly, to the slab and to each other. A star marks what is adsorbed. Energies are electronic, with no zero-point energy unless they say so. PET-MAD ran with D3 dispersion. The slab is Mo48Si24, with its lowest 32 atoms held, in a cell of 1.35 nm² by 22.5 Å, with a dipole correction. Its k-mesh is 2×2 shifted for structures and 3×3 shifted for energies, which are extrapolated from a Gaussian smearing of 0.2 eV. Each energy had a search for lower electronic states. rev-vdW-DF2's also tested for a magnet, and the other methods have spin only where it found one. Each layer is the lowest that was found with every copy whole and touching the slab, and with no atom of the slab over about 1.8 Å from its site. It has to repeat with the cell, so an order that doesn't fit is missed. Copies may not come within bonding distance, of about 1.25 single bonds, except by metal, Si or B atoms, or as bare P. Nothing here tests a layer against breaking up, or against a compound of the film.", "known_errors": ["Against 9 binding energies of H, O and small molecules on Ru, Rh and Ir, derived from measurements, the mean absolute error was 0.33 eV (29% of the mean size) in rev-vdW-DF2, 0.49 (43%) in r²SCAN+rVV10, 0.33 (29%) in optB88-vdW and 0.29 (25%) in RPBE. In rev-vdW-DF2, all of them were too strong. RPBE's error is mostly that of NH₃ and two alkanes, which it binds too weakly or not at all. In rev-vdW-DF2, 7 differences between them of over 0.2 eV (0.61 on average) were 25% off, and 100% had the right sign. So rev-vdW-DF2 missed our pass mark (0.2 eV and 25%, with differences under 50% off and 85% right in sign). Trends between faces are barely tested. No measured case had a halogen, a precursor or a large ligand, or was on Mo or a compound.", "Against the 7 densest layers seen in vacuum on Ru and Rh, the mean absolute error was 0.10 of a layer (17% of the mean size) in rev-vdW-DF2, 0.14 (23%) in r²SCAN+rVV10, 0.10 (17%) in optB88-vdW and 0.08 (14%) in RPBE. Ours end where one more molecule binds by under 30 kT, partly at assumed temperatures, and Cl's and Br's were 56% and 31% too dense in rev-vdW-DF2, though slow sticking may limit the measured ones. Against 2 measured falls of binding with coverage on Ru, the mean absolute error was 0.18 eV (41% of the mean size) in rev-vdW-DF2, 0.15 (34%) in r²SCAN+rVV10, 0.18 (40%) in optB88-vdW and 0.07 (16%) in RPBE. So rev-vdW-DF2 met our pass mark (20% in the layers, and 0.2 eV and 50% in the falls). No measured case was of a large ligand, or on Mo or a compound.", "For 42 random fragments and faces, a search twice as long from another seed differed by 0.010 eV a copy on average over 216 counts (4% of their mean change with coverage), and 0.24 at worst, where no atom of the slab had moved by over 0.8 Å. Where one had, it was 0.037 eV a copy on average over 69 counts (11% of their mean change with coverage), and 0.23 at worst.", "In 54 random cases with no spin in the narrower cells, VASP's r²SCAN+rVV10 gave the changes in a copy's mean energy with coverage within 0.011 eV of this program's on average (2.4% of their mean size), and 0.05 eV at worst."], "search": "At each count the learned potential PET-MAD began 64 to 96 relaxations, of ordered and random arrangements and of changes to the lowest. Another learned potential also ranked the lowest, with short anneals. DFT relaxed up to 4 of each count, and a lower one may exist.", "reaction": "SiH4(g) → Si* + 2 H2(g)", "how_to_read": "A further copy's energy is the mean for those added since the row before. Structures have z from the clean slab's highest atom. Only the last listed copy vibrates, with everything else still, and it needn't be a typical one.", "clean_face_in_rev-vdW-DF2": {"sides_Å": [[11.98, 0.0], [-3.99, 11.3]], "repeats_of_its_smallest_cell": 4, "work_function_eV": 4.7, "highest_atoms_Å": "Mo 9.42 0.62 -2.37; Mo 5.43 3.44 -2.37; Mo -2.56 9.09 -2.37; Mo 1.44 6.27 -2.37; Mo 6.55 0.79 -2.37; Mo 2.56 3.61 -2.37; Mo 6.55 9.26 -2.37; Mo -1.44 6.44 -2.37; Mo 3.99 7.77 -1.53; Mo 0.00 10.59 -1.53; Mo 7.99 4.94 -1.53; Mo 0.00 2.12 -1.53; Mo 2.00 9.18 -1.52; Mo 2.00 0.71 -1.53; Mo 5.99 6.35 -1.53; Mo 9.98 3.53 -1.53; Mo 4.45 10.52 -0.58; Mo 4.45 2.05 -0.58; Mo 8.44 7.70 -0.58; Mo 0.45 4.88 -0.58; Mo 7.53 2.18 -0.58; Mo 3.54 5.01 -0.58; Mo 7.53 10.66 -0.58; Mo -0.45 7.83 -0.58; Si 6.04 0.06 0.00; Si 2.04 2.89 0.00; Si 6.04 8.54 0.00; Si -1.95 5.71 0.00; Si 1.95 7.00 0.00; Si -2.04 9.82 0.00; Si 5.94 4.17 0.00; Si 9.94 1.35 0.00"}, "layers": [{"copies": 1, "per_nm²": 0.7, "in_rev-vdW-DF2": {"copies_by_their_bonds": {"Si to 3 Mo and 1 Si": 1}, "bonds_to_the_slab_Å": {"Si–Mo": "2.51 to 2.77", "Si–Si": "2.37"}, "mean_bader_charge_e": -0.14, "work_function_eV": 4.75, "largest_move_of_a_slab_atom_Å": 0.1, "the_last_copy's_wavenumbers_cm-1": "96 246 298", "structure_Å": "Si 7.25 6.01 0.86"}}, {"copies": 4, "per_nm²": 3.0, "mean_of_all_copies_eV": {"rev-vdW-DF2": -0.58, "r²SCAN+rVV10": -0.54, "optB88-vdW": -0.37, "RPBE": -0.32}, "in_rev-vdW-DF2": {"copies_by_their_bonds": {"Si to 3 Mo and 2 Si": 4}, "bonds_to_the_slab_Å": {"Si–Mo": "2.52 to 2.91", "Si–Si": "2.48 to 2.89"}, "to_the_nearest_other_copy_Å": "2.52 to 2.53", "contacts_of_bonding_length_between_copies": {"Si–Si": 3}, "mean_bader_charge_e": -0.12, "work_function_eV": 4.78, "largest_move_of_a_slab_atom_Å": 0.11, "the_last_copy's_wavenumbers_cm-1": "145 234 275", "structure_Å": "Si 0.87 0.88 0.92; Si 3.35 0.38 0.92; Si 0.64 9.51 0.92; Si 3.12 9.01 0.93"}}, {"copies": 8, "per_nm²": 5.9, "mean_of_all_copies_eV": {"rev-vdW-DF2": -0.55, "r²SCAN+rVV10": -0.5, "optB88-vdW": -0.33, "RPBE": -0.28}, "in_rev-vdW-DF2": {"copies_by_their_bonds": {"Si to 3 Mo and 2 Si": 8}, "bonds_to_the_slab_Å": {"Si–Mo": "2.54 to 2.82", "Si–Si": "2.50 to 2.93"}, "to_the_nearest_other_copy_Å": "2.63 to 2.64", "contacts_of_bonding_length_between_copies": {"Si–Si": 8}, "mean_bader_charge_e": -0.12, "work_function_eV": 4.85, "largest_move_of_a_slab_atom_Å": 0.09, "the_last_copy's_wavenumbers_cm-1": "128 221 255", "structure_Å": "Si 3.28 0.40 0.94; Si 8.70 3.83 0.94; Si -0.72 3.23 0.94; Si 4.71 6.66 0.94; Si 0.72 9.48 0.94; Si 0.71 1.01 0.94; Si 7.27 6.05 0.94; Si 3.28 8.87 0.94"}}, {"copies": 12, "per_nm²": 8.9, "mean_of_all_copies_eV": {"rev-vdW-DF2": -0.42, "r²SCAN+rVV10": -0.35, "optB88-vdW": -0.22, "RPBE": -0.14}, "in_rev-vdW-DF2": {"copies_by_their_bonds": {"Si to 3 Mo and 2 Si": 6, "Si to 2 Mo and 2 Si": 4, "Si to 3 Mo and 1 Si": 2}, "bonds_to_the_slab_Å": {"Si–Mo": "2.53 to 2.95", "Si–Si": "2.46 to 2.90"}, "to_the_nearest_other_copy_Å": "2.47 to 2.59", "contacts_of_bonding_length_between_copies": {"Si–Si": 9}, "mean_bader_charge_e": -0.05, "work_function_eV": 4.97, "largest_move_of_a_slab_atom_Å": 0.11, "the_last_copy_is_bonded": "Si to 2 Mo and 2 Si", "the_last_copy's_wavenumbers_cm-1": "162 215 240", "structure_Å": "Si 3.32 0.44 0.96; Si 4.66 6.62 0.96; Si 0.86 0.96 0.95; Si 7.12 6.10 0.95; Si -0.51 3.08 0.99; Si -0.06 6.38 1.60; Si 8.49 3.98 0.99; Si 0.75 9.54 0.96; Si 3.24 8.82 0.96; Si 6.08 10.55 1.60; Si 8.05 0.68 1.60; Si -2.08 7.80 1.60"}}, {"copies": 16, "per_nm²": 11.8, "mean_of_all_copies_eV": {"rev-vdW-DF2": -0.33, "r²SCAN+rVV10": -0.27, "optB88-vdW": -0.14, "RPBE": -0.06}, "in_rev-vdW-DF2": {"copies_by_their_bonds": {"Si to 2 Mo and 2 Si": 10, "Si to 3 Mo and 2 Si": 4, "Si to 1 Mo and 1 Si": 2}, "bonds_to_the_slab_Å": {"Si–Mo": "2.48 to 3.01", "Si–Si": "2.42 to 2.87"}, "to_the_nearest_other_copy_Å": "2.36 to 2.49", "contacts_of_bonding_length_between_copies": {"Si–Si": 18}, "mean_bader_charge_e": -0.04, "work_function_eV": 4.67, "largest_move_of_a_slab_atom_Å": 0.18, "the_last_copy_is_bonded": "Si to 3 Mo and 2 Si", "the_last_copy's_wavenumbers_cm-1": "198 281 334", "structure_Å": "Si 7.95 0.61 1.56; Si -0.04 6.26 1.56; Si 7.26 3.93 2.00; Si -0.73 9.57 2.00; Si -0.12 3.12 1.17; Si 3.87 8.77 1.17; Si 9.39 3.49 1.06; Si 1.41 9.14 1.06; Si 1.89 4.68 1.73; Si 5.88 10.33 1.73; Si 4.73 6.56 1.01; Si 0.74 0.91 1.02; Si 5.92 1.94 1.70; Si -2.06 7.58 1.70; Si 3.08 0.54 0.98; Si 7.07 6.19 0.98"}}, {"copies": 20, "per_nm²": 14.8, "mean_of_all_copies_eV": {"rev-vdW-DF2": -0.25, "r²SCAN+rVV10": -0.18, "optB88-vdW": -0.07, "RPBE": 0.02}, "in_rev-vdW-DF2": {"copies_by_their_bonds": {"Si to 3 Mo and 2 Si": 8, "Si to 2 Mo and 1 Si": 4, "Si to 1 Mo and 1 Si": 4, "Si to 2 Mo and 2 Si": 2, "Si to 1 Mo": 2}, "bonds_to_the_slab_Å": {"Si–Mo": "2.54 to 3.03", "Si–Si": "2.41 to 2.93"}, "to_the_nearest_other_copy_Å": "2.33 to 2.42", "contacts_of_bonding_length_between_copies": {"Si–Si": 27}, "mean_bader_charge_e": -0.03, "work_function_eV": 4.7, "largest_move_of_a_slab_atom_Å": 0.22, "the_last_copy_is_bonded": "Si to 1 Mo and 1 Si", "the_last_copy's_wavenumbers_cm-1": "179 203 267", "structure_Å": "Si 3.36 0.32 1.07; Si 7.36 5.96 1.14; Si 2.96 8.92 0.94; Si -1.04 3.30 1.02; Si 4.09 3.63 1.58; Si 7.44 9.40 1.74; Si 8.53 0.49 1.74; Si -0.11 6.25 1.58; Si 7.54 2.40 2.66; Si -1.53 8.23 1.71; Si 11.05 0.46 2.13; Si 3.06 5.77 2.07; Si 5.03 6.58 1.01; Si 1.04 0.96 0.94; Si 8.62 3.92 1.14; Si 0.64 9.55 1.06; Si 5.52 1.66 1.72; Si 8.43 7.49 2.67; Si 4.92 9.44 2.14; Si 0.93 4.13 2.08"}}, {"copies": 24, "per_nm²": 17.7, "mean_of_all_copies_eV": {"rev-vdW-DF2": -0.18, "r²SCAN+rVV10": -0.1, "optB88-vdW": 0.0, "RPBE": 0.08}, "in_rev-vdW-DF2": {"copies_by_their_bonds": {"Si to 1 Si": 7, "Si to 3 Mo and 2 Si": 5, "Si to 2 Mo and 2 Si": 4, "Si to 1 Mo": 3, "Si to 2 Mo and 1 Si": 2, "Si to 3 Mo and 1 Si": 2, "Si to 3 Mo and 3 Si": 1}, "bonds_to_the_slab_Å": {"Si–Mo": "2.44 to 3.06", "Si–Si": "2.33 to 2.93"}, "to_the_nearest_other_copy_Å": "2.30 to 2.48", "contacts_of_bonding_length_between_copies": {"Si–Si": 40}, "mean_bader_charge_e": -0.03, "work_function_eV": 4.65, "largest_move_of_a_slab_atom_Å": 0.12, "the_last_copy_is_bonded": "Si to 3 Mo and 1 Si", "the_last_copy's_wavenumbers_cm-1": "205 244 296", "structure_Å": "Si 8.42 9.70 1.76; Si 7.30 5.87 0.90; Si 6.01 4.38 2.64; Si -0.89 3.20 0.90; Si 3.25 0.44 0.90; Si 5.68 8.11 2.67; Si 3.86 3.53 1.71; Si 8.06 0.57 1.65; Si 10.40 6.47 2.16; Si 0.76 9.59 0.79; Si 5.93 -0.14 2.60; Si 3.27 8.87 0.89; Si 1.72 2.53 2.63; Si 4.85 6.52 0.99; Si 5.97 2.13 1.67; Si 9.93 -0.88 1.67; Si -1.40 10.39 2.79; Si -0.13 8.24 2.42; Si 0.15 4.58 2.46; Si 8.14 7.46 2.40; Si 2.20 5.39 1.70; Si 2.28 7.65 2.73; Si 0.58 1.15 0.95; Si 8.69 3.79 0.98"}}, {"copies": 28, "per_nm²": 20.7, "mean_of_all_copies_eV": {"rev-vdW-DF2": -0.07, "r²SCAN+rVV10": 0.0, "optB88-vdW": 0.13, "RPBE": 0.19}, "in_rev-vdW-DF2": {"copies_by_their_bonds": {"Si to 2 Mo and 2 Si": 8, "Si to 1 Si": 8, "Si to 3 Mo and 3 Si": 4, "Si to 1 Mo": 4, "Si to 3 Mo and 1 Si": 4}, "bonds_to_the_slab_Å": {"Si–Mo": "2.45 to 3.15", "Si–Si": "2.39 to 2.92"}, "to_the_nearest_other_copy_Å": "2.31 to 2.42", "contacts_of_bonding_length_between_copies": {"Si–Si": 60}, "mean_bader_charge_e": -0.04, "work_function_eV": 4.52, "largest_move_of_a_slab_atom_Å": 0.21, "the_last_copy_is_bonded": "Si to 1 Mo", "the_last_copy's_wavenumbers_cm-1": "199 235 263", "structure_Å": "Si 1.74 4.70 1.69; Si 6.27 4.63 2.51; Si 2.26 7.44 2.51; Si 5.76 8.15 2.70; Si 1.77 2.51 2.70; Si 7.28 6.06 0.87; Si 3.28 8.88 0.88; Si 5.73 1.88 1.70; Si -0.15 6.03 1.69; Si 7.84 2.62 2.70; Si -0.15 8.26 2.71; Si 7.84 8.86 1.70; Si 3.28 0.41 0.87; Si 5.73 10.35 1.69; Si -0.71 3.23 0.88; Si 8.76 3.91 0.92; Si 0.77 9.56 0.92; Si 0.77 1.09 0.92; Si 1.77 10.98 2.70; Si 9.75 5.33 2.70; Si 7.84 0.38 1.69; Si -2.26 7.52 1.70; Si 10.25 1.79 2.51; Si -1.72 10.27 2.51; Si 7.84 11.09 2.71; Si 4.76 6.74 0.92; Si 3.85 3.21 1.70; Si 3.85 5.44 2.71"}}], "denser_layers": "With 29 copies PET-MAD's relaxations left no such layer: a copy rose out of contact with the slab (32 starts). DFT didn't try that count. So the last row is where the search ended, and a real layer may saturate before or after it.", "lower_structures": ["In rev-vdW-DF2, with 28 in the cell, a start in which a copy rose out of contact with the slab ended 0.97 eV a cell lower, so that layer is at best metastable."], "whether_the_methods_agree_on_further_copies": {"margin_eV": 0.05, "on_each_member's_sign": {"agree": 6, "disagree": 2}, "on_each_pair's_order": {"agree": 25, "disagree": 0, "too_close_to_tell": 3}}, "run_times": ["a search for a fragment's layers with the learned potential PET-MAD (104 atoms): 2,033 s on 16 vCPUs (AMD EPYC).", "anneals by molecular dynamics, and relaxations with a learned potential, and not DFT, 8 runs (73 to 100 atoms): 93 to 132 s each on one shared H100.", "relaxations with a learned potential, and not DFT, 8 runs (73 to 100 atoms): 1 to 3 s each on one shared H100.", "rev-vdW-DF2 relaxation of a slab in our DFT code, 31 runs (72 to 100 atoms): 31 to 278 s each on 16 vCPUs (AMD EPYC).", "rev-vdW-DF2 single point on a slab in our DFT code, with a search for lower electronic states, 10 runs (72 to 100 atoms): 19 to 328 s each on 16 vCPUs (AMD EPYC).", "r²SCAN+rVV10 single point on a slab in our DFT code, with a search for lower electronic states, 9 runs (72 to 100 atoms): 95 to 200 s each on 16 vCPUs (AMD EPYC).", "optB88-vdW single point on a slab in our DFT code, with a search for lower electronic states, 9 runs (72 to 100 atoms): 30 to 86 s each on 16 vCPUs (AMD EPYC).", "RPBE single point on a slab in our DFT code, with a search for lower electronic states, 9 runs (72 to 100 atoms): 33 to 56 s each on 16 vCPUs (AMD EPYC).", "rev-vdW-DF2 force constants of an adsorbate by finite differences in our DFT code, 8 runs (73 to 100 atoms): 81 to 117 s each on 16 vCPUs (AMD EPYC)."]}